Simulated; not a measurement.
{"material": "amorphous SiO₂/largely crystalline HfO₂ with an oxide layer of 75% Ca and 25% Ra", "family": "dipole layers between amorphous silica and largely crystalline hafnia", "design": {"dopant": "Ca", "codopant": "Ra", "share": 25}, "added_cations_1e14_per_cm2": {"Ca": 5.44, "Ra": 1.81}, "method": "Learned potentials made this structure. NEP89 quenched the two films, and PET-MAD relaxed them, and then, with every mass set to 25 u, melted the middle of the stack at 5000 K, held it at 3200 K for 4.5 ps, cooled it to 1400 K in 9 ps and then to 100 K, and relaxed it. r²SCAN at 500 eV (PAW, Γ point, dipole correction) then relaxed it for up to 12 steps, towards 0.12 eV/Å. Atoms tagged 0 stayed where the potentials put them, and those tagged 2 moved as one body. The undoped stacks' and crystalline oxides' values were calculated beforehand in the DFT code, with the same PAW files. A threshold shift is the vacuum step of a blank, which is the same stack with a layer of HfO₂, less this stack's.", "check_against_measurements": "This method missed its check: for six elements, differences between mean shifts were 0.32 V off, where 0.25 was allowed and predicting no change gives 0.44. That supports a large change's direction, and not its size. The other quantities are unchecked. No measured shift was compared for Ca. No measured shift was compared for Ra.", "limits": "There is no silicon channel, gate metal or fixed charge, and the layer was put at the interface by hand. The potentials have no explicit long-range electrostatics. PET-MAD's energies favour large dipoles more than r²SCAN's do, so it probably exaggerates differences between layers. The slab's free faces can set its gap. The melt's height is fixed by an assumed volume for each oxide, which the added thickness mostly repeats.", "note": "This is one small glass. Its step scatters from glass to glass by 0.6 to 1.2 V, depending on the layer, so only the mean of many is a prediction. A state's shares are as the DFT code divides it among the atoms, and another division would give other shares.", "zero_of_the_shifts": "The blank only adds HfO₂ to HfO₂, which should shift nothing, yet its vacuum step lies 0.26 ± 0.05 V from that of the stack with no layer, for an unknown cause. So the zero of these shifts is unsure by about that much, and those from the blank were mostly more negative than the measured ones.", "threshold_shift_of_all_cells_V": {"mean": -1.107, "standard_error": 0.083, "cells": 127, "mean_from_the_stack_with_no_layer": -0.846}, "r2SCAN": {"vacuum_step_hafnia_less_silica_eV": -0.797, "slab_gap_eV": 4.386, "highest_filled_state_shares": {"O": 0.94, "Si": 0.01, "Hf": 0.03, "Ca": 0.02, "Ra": 0.0}, "lowest_empty_state_shares": {"O": 0.43, "Si": 0.01, "Hf": 0.53, "Ca": 0.02, "Ra": 0.02}, "threshold_shift_V": -0.591, "largest_force_left_eV_per_angstrom": 0.064, "dopants": {"Ca": {"effective_coordination_number": 5.0, "oxygen_bond_angstrom": 2.343, "share_of_its_oxygens_on_Si": 0.48, "share_of_its_oxygens_on_Hf": 0.74}, "Ra": {"effective_coordination_number": 6.19, "oxygen_bond_angstrom": 2.815, "share_of_its_oxygens_on_Si": 0.36, "share_of_its_oxygens_on_Hf": 0.79}}, "Si_O_Si_bridges": 44, "oxygens_on_one_Si": 9, "O_O_bonds": 0}, "structure_from_the_learned_potentials": {"cell_angstrom": [10.5, 10.5, 29.0], "elements": "O O O Si O O Si Si O O O O O O Si O O Si Si O O O Si O O Si Si Si Si O O O Si Si O O O O O O O O O Si O Si O O O O O O Si Si Si O Si O Si O Si O O Si O Si Si O O O O O O O Hf O O O Hf O O O Hf O O O O Hf Hf Hf O Hf Hf Hf O Hf Hf O Hf O Hf Hf O O O Hf Hf O O O O O Hf O O O Hf O O O Hf Hf O Hf O Hf Hf O O O O O O O O O Hf O O O O O O O O O Ca O Ca O Ra Ca O O Ca O Ca Ra Ca O", "tags": "0010101110110011100001100000111101010111100011001100110001111111000011002121222112111212221121211121112122122111121222122221211111122211222212121111111111111111", "positions_angstrom": [[1.993, 1.491, 9.012], [4.124, 2.274, 7.615], [1.97, 8.752, 12.565], [9.264, 4.665, 6.091], [8.578, 9.431, 10.411], [5.684, 2.677, 5.584], [4.867, 9.513, 9.61], [3.376, 3.308, 11.636], [8.423, 1.468, 10.392], [8.797, 4.752, 7.646], [5.812, 5.764, 11.464], [0.989, 5.64, 9.691], [2.145, 7.383, 8.075], [10.11, 0.345, 8.767], [6.216, 4.279, 10.982], [9.94, 8.468, 12.948], [3.433, 3.236, 10.019], [0.971, 0.713, 8.005], [4.201, 2.12, 6.009], [4.209, 0.537, 5.647], [8.827, 8.846, 6.1], [7.409, 10.398, 12.718], [8.641, 0.175, 9.373], [0.707, 1.694, 6.722], [6.186, 9.282, 6.08], [2.077, 8.446, 6.843], [9.853, 7.606, 6.41], [4.667, 9.713, 6.468], [7.301, 9.565, 11.389], [4.279, 7.708, 12.174], [1.767, 3.129, 14.93], [6.471, 4.292, 9.393], [0.854, 7.152, 9.04], [2.726, 1.926, 14.402], [7.365, 2.613, 7.714], [7.54, 3.784, 11.762], [4.688, 10.034, 8.057], [3.604, 9.735, 10.642], [2.93, 2.162, 12.708], [0.69, 8.108, 10.355], [4.145, 10.124, 13.329], [10.065, 7.369, 8.037], [2.804, 2.816, 5.436], [7.881, 3.848, 8.632], [6.087, 10.24, 10.443], [8.579, 2.686, 14.15], [1.689, 9.894, 7.447], [1.978, 3.761, 7.713], [10.426, 3.921, 11.625], [5.032, 3.442, 11.844], [3.549, 8.567, 6.167], [7.71, 10.076, 8.104], [3.503, 9.169, 12.222], [0.958, 5.092, 11.201], [2.926, 2.761, 8.582], [8.186, 3.61, 5.418], [1.425, 3.113, 6.328], [5.236, 7.891, 9.719], [8.954, 2.918, 11.219], [9.184, 2.206, 12.737], [5.528, 7.341, 11.232], [4.245, 2.072, 14.972], [6.877, 8.03, 11.796], [0.613, 8.015, 12.009], [9.304, 6.249, 5.674], [7.235, 2.443, 6.092], [7.643, 9.903, 6.493], [7.726, 0.898, 5.802], [9.006, 3.674, 9.746], [2.405, 4.588, 11.865], [0.268, 4.088, 5.757], [0.856, 7.983, 5.859], [8.376, 4.842, 23.53], [8.288, 0.523, 17.441], [1.832, 3.089, 23.154], [5.539, 0.705, 17.448], [8.374, 1.342, 23.525], [0.36, 10.09, 21.768], [9.746, 8.339, 22.055], [9.57, 3.778, 17.673], [6.957, 9.015, 19.081], [0.358, 3.091, 21.767], [5.363, 6.854, 16.244], [1.727, 1.776, 18.741], [9.941, 4.833, 19.992], [3.083, 10.097, 21.571], [4.337, 1.231, 19.935], [1.832, 10.09, 23.156], [1.832, 6.588, 23.15], [7.083, 6.589, 23.158], [6.964, 4.075, 16.621], [3.101, 2.928, 19.381], [4.498, 8.342, 22.052], [4.41, 0.055, 15.84], [3.126, 8.342, 23.522], [8.876, 10.071, 19.11], [7.739, 6.994, 19.482], [6.172, 6.404, 18.109], [7.079, 3.089, 23.154], [0.71, 6.341, 12.249], [8.679, 3.244, 19.477], [0.346, 5.602, 18.389], [0.684, 1.34, 23.582], [4.708, 8.583, 15.657], [3.127, 4.839, 23.52], [9.746, 1.34, 22.055], [5.078, 10.066, 19.02], [5.935, 8.343, 23.582], [5.608, 3.088, 21.764], [6.31, 0.388, 15.199], [4.328, 3.257, 17.832], [8.934, 6.541, 17.928], [7.068, 1.774, 16.522], [3.085, 6.591, 21.566], [4.262, 8.294, 19.87], [5.611, 6.591, 21.768], [4.494, 1.339, 22.054], [0.685, 4.842, 23.58], [2.074, 4.632, 18.679], [8.334, 10.09, 21.571], [7.082, 10.09, 23.154], [9.744, 4.84, 22.055], [8.377, 8.34, 23.528], [5.938, 4.335, 18.467], [0.686, 8.337, 23.581], [3.298, 6.566, 19.309], [8.624, 5.247, 16.331], [8.974, 4.282, 14.494], [1.457, 7.23, 18.869], [0.088, 9.898, 18.029], [7.383, 4.911, 19.75], [8.333, 6.59, 21.572], [0.361, 6.589, 21.76], [5.934, 4.84, 23.579], [6.998, 2.58, 18.638], [4.411, 4.864, 19.908], [4.497, 4.84, 22.05], [5.932, 1.339, 23.581], [3.08, 3.085, 21.567], [3.125, 1.341, 23.53], [3.635, 6.481, 17.341], [8.33, 3.093, 21.57], [9.341, 8.252, 19.951], [5.613, 10.091, 21.762], [7.319, 6.555, 15.422], [3.484, 9.834, 17.755], [5.685, 1.27, 13.092], [6.969, 2.717, 14.309], [3.178, 4.353, 16.307], [2.292, 0.531, 15.174], [1.66, 8.394, 16.209], [6.43, 4.861, 13.94], [9.03, 1.754, 15.388], [0.271, 5.741, 16.232], [0.167, 1.585, 17.066], [9.486, 1.38, 19.89], [1.833, 10.134, 19.488], [8.298, 9.189, 14.746], [0.587, 4.759, 14.026], [4.655, 5.491, 15.058]]}, "structure_after_r2SCAN": {"cell_angstrom": [10.5, 10.5, 29.0], "elements": "O O O Si O O Si Si O O O O O O Si O O Si Si O O O Si O O Si Si Si Si O O O Si Si O O O O O O O O O Si O Si O O O O O O Si Si Si O Si O Si O Si O O Si O Si Si O O O O O O O Hf O O O Hf O O O Hf O O O O Hf Hf Hf O Hf Hf Hf O Hf Hf O Hf O Hf Hf O O O Hf Hf O O O O O Hf O O O Hf O O O Hf Hf O Hf O Hf Hf O O O O O O O O O Hf O O O O O O O O O Ca O Ca O Ra Ca O O Ca O Ca Ra Ca O", "tags": "0010101110110011100001100000111101010111100011001100110001111111000011002121222112111212221121211121112122122111121222122221211111122211222212121111111111111111", "positions_angstrom": [[1.993, 1.491, 9.012], [4.124, 2.274, 7.615], [1.973, 8.663, 12.545], [9.264, 4.665, 6.091], [8.599, 9.415, 10.372], [5.684, 2.677, 5.584], [4.85, 9.457, 9.585], [3.36, 3.312, 11.585], [8.354, 1.474, 10.31], [8.797, 4.752, 7.646], [5.749, 5.716, 11.413], [0.988, 5.634, 9.652], [2.145, 7.383, 8.075], [10.11, 0.345, 8.767], [6.192, 4.248, 10.937], [9.94, 8.458, 12.937], [3.458, 3.293, 9.972], [0.971, 0.713, 8.005], [4.201, 2.12, 6.009], [4.209, 0.537, 5.647], [8.827, 8.846, 6.1], [7.419, 10.341, 12.652], [8.637, 0.17, 9.356], [0.707, 1.694, 6.722], [6.186, 9.282, 6.08], [2.077, 8.446, 6.843], [9.853, 7.606, 6.41], [4.667, 9.713, 6.468], [7.322, 9.49, 11.347], [4.315, 7.715, 12.139], [1.648, 3.04, 14.783], [6.47, 4.306, 9.355], [0.854, 7.152, 9.04], [2.623, 1.861, 14.23], [7.365, 2.613, 7.714], [7.528, 3.757, 11.695], [4.688, 10.034, 8.057], [3.558, 9.679, 10.572], [2.828, 2.128, 12.546], [0.684, 8.112, 10.337], [4.066, 10.144, 13.222], [10.065, 7.369, 8.037], [2.804, 2.816, 5.436], [7.881, 3.848, 8.632], [6.066, 10.16, 10.435], [8.551, 2.578, 14.008], [1.689, 9.894, 7.447], [1.978, 3.761, 7.713], [10.436, 3.896, 11.574], [5.021, 3.395, 11.8], [3.549, 8.567, 6.167], [7.71, 10.076, 8.104], [3.472, 9.13, 12.151], [0.952, 5.076, 11.157], [2.926, 2.761, 8.582], [8.186, 3.61, 5.418], [1.425, 3.113, 6.328], [5.206, 7.836, 9.666], [8.947, 2.891, 11.158], [9.204, 2.125, 12.612], [5.532, 7.299, 11.182], [4.136, 2.033, 14.792], [6.921, 7.939, 11.692], [0.59, 7.989, 11.985], [9.304, 6.249, 5.674], [7.235, 2.443, 6.092], [7.643, 9.903, 6.493], [7.726, 0.898, 5.802], [9.031, 3.656, 9.706], [2.412, 4.608, 11.82], [0.268, 4.088, 5.757], [0.856, 7.983, 5.859], [8.292, 4.77, 23.238], [8.107, 0.326, 17.18], [1.748, 3.018, 22.862], [5.417, 0.652, 17.222], [8.29, 1.271, 23.234], [0.276, 10.019, 21.477], [9.663, 8.268, 21.764], [9.501, 3.708, 17.4], [6.86, 8.914, 18.827], [0.274, 3.02, 21.475], [5.26, 6.781, 15.973], [1.687, 1.677, 18.455], [9.869, 4.771, 19.713], [2.999, 10.026, 21.279], [4.275, 1.173, 19.662], [1.748, 10.019, 22.865], [1.749, 6.517, 22.858], [6.999, 6.518, 22.866], [6.868, 4.011, 16.353], [3.036, 2.84, 19.105], [4.415, 8.27, 21.761], [4.304, -0.032, 15.603], [3.043, 8.271, 23.231], [8.814, 10.0, 18.826], [7.645, 6.925, 19.22], [6.073, 6.331, 17.843], [6.995, 3.018, 22.863], [0.666, 6.316, 12.195], [8.626, 3.174, 19.186], [0.285, 5.559, 18.127], [0.6, 1.27, 23.291], [4.63, 8.504, 15.384], [3.043, 4.768, 23.229], [9.662, 1.269, 21.763], [4.998, 9.985, 18.758], [5.851, 8.272, 23.291], [5.524, 3.018, 21.473], [6.194, 0.304, 14.992], [4.263, 3.193, 17.568], [8.85, 6.466, 17.686], [6.963, 1.672, 16.299], [3.001, 6.52, 21.275], [4.17, 8.216, 19.596], [5.527, 6.52, 21.476], [4.41, 1.268, 21.763], [0.602, 4.771, 23.288], [2.004, 4.566, 18.426], [8.25, 10.019, 21.28], [6.998, 10.019, 22.863], [9.66, 4.769, 21.764], [8.293, 8.269, 23.236], [5.869, 4.266, 18.208], [0.602, 8.266, 23.289], [3.217, 6.49, 19.019], [8.527, 5.171, 16.124], [8.901, 4.185, 14.318], [1.388, 7.18, 18.611], [0.006, 9.844, 17.741], [7.317, 4.83, 19.474], [8.249, 6.519, 21.28], [0.277, 6.518, 21.469], [5.85, 4.769, 23.288], [6.944, 2.51, 18.359], [4.34, 4.794, 19.632], [4.414, 4.768, 21.759], [5.849, 1.268, 23.289], [2.996, 3.014, 21.276], [3.041, 1.27, 23.239], [3.538, 6.416, 17.055], [8.246, 3.022, 21.279], [9.259, 8.175, 19.669], [5.529, 10.02, 21.47], [7.224, 6.466, 15.2], [3.412, 9.729, 17.492], [5.679, 1.175, 12.92], [6.942, 2.579, 14.14], [3.098, 4.289, 16.073], [2.159, 0.477, 14.988], [1.589, 8.292, 15.891], [6.384, 4.709, 13.841], [8.983, 1.653, 15.242], [0.208, 5.694, 16.0], [0.231, 1.486, 16.733], [9.404, 1.308, 19.601], [1.762, 9.983, 19.173], [8.214, 9.105, 14.744], [0.502, 4.704, 13.919], [4.571, 5.392, 14.814]]}, "run_times": ["melt and quench of 2 cells with the learned potential PET-MAD, 64 runs (160 atoms): 3,443 to 6,582 s each on 4 vCPUs (AMD EPYC, Intel Xeon).", "r²SCAN relaxation, 127 runs (160 atoms): 231 to 2,718 s each on 16 vCPUs (AMD EPYC, Intel Xeon).", "HSE06 single point, 4 runs (160 atoms): 812 to 946 s each on 16 vCPUs (Intel Xeon)."]}